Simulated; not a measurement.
{"material": "amorphous Mg₀.₉Al₀.₁O₁.₀₅ on monolayer MoS₂", "family": "amorphous insulators on monolayer channels", "design": {"channel": "MoS2", "host": "Mg", "guest": "Al", "share": 0.1, "nitrogen": 0}, "what": "one periodic stack of partly crystallised Mg₀.₉Al₀.₁O₁.₀₅ and monolayer MoS₂, with two interfaces", "formula": "Al8Mg67Mo12H8O83S24", "method": "A stack is periodic, with one perfect trigonal prismatic sheet of 12 formula units between the two faces of a film of the insulator. The film was melted and quenched alone by the learned potential PET-MAD, with every mass set to 25 u, and four hydrogens on each face, which extra anions balance (two H₂O in an oxide). Restraints kept it within 21 Å, the anions apart, and each hydrogen on an anion near its face. That potential, with D3's dispersion, laid the sheet on the film and set the stack's height. Then r²SCAN+rVV10 relaxed its atoms for up to about eight steps at Γ, and r²SCAN at one other k-point lined up the sheet and the film's middle by the potentials at their atoms. The insulator's edges are medians over 6 cells of the glass alone, which PET-MAD quenched and r²SCAN relaxed. They are from PBE0 with 1/ε∞ of exact exchange, in one snapshot of PET-MAD's zero-point and 300 K vibrations. The sheet is cut from the 2H crystal, as r²SCAN+rVV10 relaxes that. Its edges are the free sheet's in HSE06, each moved as spin–orbit coupling moves r²SCAN's. The code is our DFT code, but for the crystal, the spin–orbit shifts and the glass's ε∞, which are VASP's.", "check_against_measurements": {"summary": "This method failed its check, against 20 barriers for holes by photoemission on MoS₂ and WS₂ of one or more layers. A change of insulator was 1.31 eV off (root mean square), where 0.5 was allowed and predicting no change gives 1.28. The values were 1.0 eV off, and the worst, one each of TiO₂ and ZnO, 2.5 eV. Three changes of channel on silica were 0.95 eV off, against 0.57. Six conduction edges by internal photoemission were from 0.4 eV too low to 1.4 eV too high. These figures are from before hydrogen was tethered to the anions in the melt. The channel's gap, which the barrier for electrons subtracts, is unchecked, as are the density, the permittivity and the bonds.", "properties": {}}, "caveats": ["The barriers rest on the dipoles of the film's faces, which the potential and the assumed amount of hydrogen set, and the standard errors leave that out. The potential feels no long-range field, and nothing keeps a film unpolarised. So a stack's barriers are for the film's middle, between faces whose own can differ by 2 eV. An insulator that is grown on a sheet may meet it quite differently, and its screening of the sheet's gap isn't included.", "A stack has a gap if r²SCAN gives it over 0.3 eV at its one k-point. The others are averaged in, and the mean is unsound if they are the majority.", "By our own rule, a cell is partly crystallised if its cations' strongest Bragg peak is over half a perfect crystal's. Glassy ones have 0.15 to 0.4 of it, and some lie between.", "The hybrid's gaps of these glasses can miss those of real films by about 2 eV either way. Silica's is 9.9 eV against a measured 8.9 (Afanas'ev and Stesmans, 2000).", "The quick quench leaves defects in some films, such as molecules of water, or silicon with under four anions."], "this_stack": {"electron_barrier_ev": 3.175, "hole_barrier_ev": 0.459, "r2scan_gap_at_one_k_point_ev": 0.62}, "mean_of_all_stacks": {"electron_barrier_ev": 2.899, "hole_barrier_ev": 0.736, "percent_with_a_gap": 100.0}, "partly_crystallised": true, "strongest_bragg_peak_of_the_cations": 0.513, "closest_pair_across_without_hydrogen": {"atoms": "S–O", "angstrom": 2.85}, "hydrogens_on_no_anion": 0, "oxygens_with_two_or_more_hydrogens": 0, "quench_ps": 15.6, "structure_from_learned_potential": {"lattice_angstrom": [[11.0, 0.0, 0.0], [-5.5, 9.526, 0.0], [0.0, 0.0, 26.028]], "sites_fractional": [["Mo", 0.1327, 0.6588, 0.0464], ["S", 0.8011, 0.3258, 0.9852], ["S", 0.7982, 0.3242, 0.1048], ["Mo", 0.2986, 0.9923, 0.0455], ["S", 0.9643, 0.6586, 0.9876], ["S", 0.9627, 0.658, 0.1047], ["Mo", 0.132, 0.1586, 0.0462], ["S", 0.8013, 0.8261, 0.9861], ["S", 0.7989, 0.8269, 0.1051], ["Mo", 0.299, 0.4931, 0.0463], ["S", 0.9677, 0.1602, 0.9858], ["S", 0.9652, 0.1592, 0.1054], ["Mo", 0.4667, 0.8262, 0.0451], ["S", 0.1333, 0.4932, 0.9864], ["S", 0.1325, 0.4924, 0.1063], ["Mo", 0.4657, 0.3256, 0.0452], ["S", 0.1327, 0.9929, 0.9861], ["S", 0.1336, 0.9933, 0.1059], ["Mo", 0.6333, 0.6593, 0.0451], ["S", 0.2975, 0.3272, 0.9874], ["S", 0.3001, 0.326, 0.1057], ["Mo", 0.8002, 0.9933, 0.0451], ["S", 0.4652, 0.6583, 0.9857], ["S", 0.4684, 0.6599, 0.1045], ["Mo", 0.6335, 0.1586, 0.0444], ["S", 0.2979, 0.8246, 0.9864], ["S", 0.3003, 0.8279, 0.1052], ["Mo", 0.7966, 0.4896, 0.0452], ["S", 0.465, 0.1581, 0.9848], ["S", 0.4677, 0.1592, 0.1044], ["Mo", 0.9665, 0.8278, 0.0461], ["S", 0.6309, 0.4918, 0.9852], ["S", 0.6322, 0.4923, 0.1051], ["Mo", 0.9668, 0.3257, 0.0457], ["S", 0.6335, 0.9921, 0.9848], ["S", 0.6335, 0.9937, 0.1046], ["O", 0.7375, 0.494, 0.8687], ["O", 0.0881, 0.8716, 0.7186], ["Mg", 0.1632, 0.6505, 0.5432], ["Mg", 0.9286, 0.6068, 0.8465], ["O", 0.0034, 0.8469, 0.4028], ["Mg", 0.4533, 0.7482, 0.5852], ["O", 0.7646, 0.1413, 0.8418], ["Mg", 0.6323, 0.2081, 0.2899], ["Mg", 0.1764, 0.0471, 0.5673], ["O", 0.9717, 0.3971, 0.368], ["O", 0.711, 0.36, 0.7575], ["O", 0.2225, 0.6478, 0.6178], ["Mg", 0.8738, 0.9346, 0.5251], ["Mg", 0.5477, 0.9606, 0.6704], ["Mg", 0.7831, 0.6427, 0.6812], ["Mg", 0.5837, 0.9715, 0.3668], ["Mg", 0.4856, 0.7836, 0.2739], ["Mg", 0.7002, 0.2862, 0.6807], ["Mg", 0.3436, 0.5336, 0.5039], ["O", 0.0542, 0.1483, 0.6768], ["Mg", 0.5945, 0.9472, 0.8548], ["Mg", 0.0405, 0.4362, 0.4453], ["O", 0.8291, 0.7097, 0.5129], ["O", 0.0865, 0.2858, 0.4371], ["O", 0.2456, 0.738, 0.7985], ["Mg", 0.9593, 0.7475, 0.5663], ["Mg", 0.2036, 0.1591, 0.8101], ["O", 0.168, 0.838, 0.558], ["O", 0.101, 0.7263, 0.8838], ["Al", 0.8835, 0.4282, 0.3164], ["O", 0.5219, 0.6293, 0.2826], ["O", 0.7796, 0.8964, 0.4594], ["Mg", 0.9165, 0.3449, 0.5517], ["O", 0.9924, 0.3397, 0.6223], ["Mg", 0.694, 0.4399, 0.5997], ["Mg", 0.8733, 0.9946, 0.2784], ["Mg", 0.1506, 0.9782, 0.4511], ["O", 0.0815, 0.7093, 0.2175], ["O", 0.7106, 0.372, 0.3335], ["O", 0.8835, 0.232, 0.7228], ["O", 0.5967, 0.5579, 0.7175], ["O", 0.5311, 0.6315, 0.4713], ["O", 0.3342, 0.2974, 0.2725], ["O", 0.3389, 0.8466, 0.7069], ["O", 0.3615, 0.4978, 0.378], ["Mg", 0.6865, 0.5207, 0.776], ["Mg", 0.3948, 0.4589, 0.759], ["O", 0.492, 0.0649, 0.3404], ["O", 0.1758, 0.477, 0.2783], ["Mg", 0.5036, 0.5311, 0.647], ["Mg", 0.0178, 0.3054, 0.2502], ["O", 0.6114, 0.4314, 0.53], ["Mg", 0.2112, 0.6529, 0.2427], ["O", 0.5365, 0.5186, 0.8186], ["O", 0.4833, 0.339, 0.6309], ["Mg", 0.3907, 0.0968, 0.8764], ["Mg", 0.6342, 0.6359, 0.5391], ["O", 0.1032, 0.5515, 0.7164], ["O", 0.3977, 0.1536, 0.5401], ["O", 0.6902, 0.2532, 0.604], ["Al", 0.4815, 0.2902, 0.4915], ["O", 0.7599, 0.1034, 0.406], ["O", 0.0192, 0.1368, 0.2367], ["Mg", 0.8117, 0.7329, 0.439], ["O", 0.0747, 0.0377, 0.505], ["Mg", 0.3374, 0.9547, 0.2913], ["Mg", 0.0247, 0.96, 0.6658], ["Mg", 0.0968, 0.2266, 0.5099], ["Mg", 0.8047, 0.0704, 0.7747], ["Mg", 0.9109, 0.4269, 0.7414], ["Mg", 0.0741, 0.2388, 0.7423], ["O", 0.2041, 0.363, 0.7913], ["Mg", 0.7992, 0.9383, 0.3892], ["O", 0.4659, 0.9543, 0.5997], ["Mg", 0.1652, 0.5192, 0.7927], ["Mg", 0.1395, 0.736, 0.7354], ["Mg", 0.5876, 0.8404, 0.4843], ["Mg", 0.322, 0.7819, 0.4393], ["O", 0.3164, 0.951, 0.4499], ["Mg", 0.1685, 0.5818, 0.3445], ["O", 0.7019, 0.6284, 0.6141], ["O", 0.6725, 0.9035, 0.3106], ["O", 0.5469, 0.263, 0.4367], ["Mg", 0.27, 0.3122, 0.4164], ["O", 0.525, 0.7575, 0.6602], ["Mg", 0.4738, 0.1546, 0.6129], ["Mg", 0.7019, 0.6685, 0.8541], ["Mg", 0.0913, 0.0014, 0.3534], ["O", 0.473, 0.1022, 0.2418], ["O", 0.9465, 0.9041, 0.5986], ["Mg", 0.9568, 0.2182, 0.3795], ["Mg", 0.0001, 0.6706, 0.3916], ["O", 0.3618, 0.742, 0.5128], ["O", 0.1986, 0.2445, 0.5838], ["Mg", 0.3024, 0.6167, 0.684], ["Mg", 0.2727, 0.2441, 0.6607], ["O", 0.9378, 0.5459, 0.5643], ["O", 0.3933, 0.7586, 0.2088], ["Mg", 0.2683, 0.8577, 0.6226], ["O", 0.5435, 0.226, 0.8364], ["Al", 0.4085, 0.8051, 0.7631], ["Mg", 0.0009, 0.7642, 0.2736], ["O", 0.817, 0.8347, 0.7027], ["O", 0.3262, 0.2061, 0.7439], ["O", 0.9636, 0.4663, 0.814], ["Mg", 0.948, 0.879, 0.7654], ["O", 0.6815, 0.7126, 0.3768], ["Mg", 0.2975, 0.0238, 0.7116], ["Mg", 0.3949, 0.349, 0.5655], ["Al", 0.6834, 0.7333, 0.3096], ["Mg", 0.1812, 0.1218, 0.2488], ["O", 0.753, 0.0386, 0.6427], ["Mg", 0.6085, 0.7441, 0.7272], ["Mg", 0.0137, 0.5233, 0.6398], ["O", 0.5938, 0.9145, 0.7724], ["O", 0.1597, 0.961, 0.2887], ["Mg", 0.7432, 0.8449, 0.6269], ["O", 0.3019, 0.4383, 0.6738], ["Al", 0.768, 0.1465, 0.473], ["Mg", 0.3474, 0.4683, 0.3007], ["O", 0.4163, 0.929, 0.8724], ["O", 0.396, 0.6435, 0.7538], ["O", 0.842, 0.4997, 0.6733], ["Mg", 0.7296, 0.3669, 0.407], ["O", 0.8449, 0.8003, 0.28], ["Mg", 0.1983, 0.4197, 0.6022], ["O", 0.5184, 0.1209, 0.6982], ["O", 0.8274, 0.5602, 0.4282], ["O", 0.3259, 0.2401, 0.8773], ["O", 0.957, 0.0644, 0.3457], ["O", 0.0, 0.6148, 0.3173], ["O", 0.1333, 0.4524, 0.5247], ["Mg", 0.5302, 0.3826, 0.8664], ["Mg", 0.7501, 0.3251, 0.834], ["O", 0.1466, 0.6305, 0.4184], ["O", 0.8731, 0.1474, 0.5282], ["Al", 0.918, 0.1832, 0.6586], ["Al", 0.5094, 0.6467, 0.4049], ["Mg", 0.8085, 0.5152, 0.4998], ["O", 0.2463, 0.1315, 0.3959], ["O", 0.8453, 0.2973, 0.269], ["O", 0.4187, 0.5438, 0.5752], ["O", 0.313, 0.7656, 0.3055], ["O", 0.6558, 0.8384, 0.5584], ["Mg", 0.6795, 0.0555, 0.5727], ["Mg", 0.5113, 0.2205, 0.7624], ["Al", 0.2464, 0.8467, 0.8475], ["O", 0.2277, 0.9873, 0.8271], ["O", 0.6021, 0.032, 0.5001], ["Mg", 0.4007, 0.9729, 0.5196], ["O", 0.4938, 0.8022, 0.4087], ["O", 0.348, 0.3428, 0.4881], ["O", 0.2542, 0.0406, 0.6397], ["O", 0.8373, 0.3372, 0.4761], ["O", 0.8519, 0.7016, 0.8012], ["O", 0.9855, 0.0663, 0.7861], ["Mg", 0.4089, 0.1061, 0.399], ["O", 0.682, 0.8322, 0.8725], ["H", 0.0836, 0.7347, 0.1823], ["H", 0.479, 0.0986, 0.2052], ["H", 0.4264, 0.7369, 0.1781], ["H", 0.4245, 0.304, 0.2713], ["H", 0.0959, 0.7352, 0.9204], ["H", 0.2779, 0.2588, 0.9045], ["H", 0.7249, 0.8633, 0.9059], ["H", 0.8442, 0.1626, 0.8633]]}, "structure_after_r2scan": {"lattice_angstrom": [[11.0, 0.0, 0.0], [-5.5, 9.526, 0.0], [0.0, 0.0, 26.028]], "sites_fractional": [["Mo", 0.0728, 0.5798, 0.0508], ["S", 0.741, 0.2465, 0.99], ["S", 0.7388, 0.2456, 0.1103], ["Mo", 0.2394, 0.9117, 0.0497], ["S", 0.9069, 0.5788, 0.9904], ["S", 0.9053, 0.5782, 0.111], ["Mo", 0.0715, 0.0791, 0.0512], ["S", 0.7401, 0.7445, 0.9906], ["S", 0.7394, 0.7453, 0.1105], ["Mo", 0.2393, 0.4131, 0.0518], ["S", 0.9065, 0.0796, 0.9904], ["S", 0.9046, 0.0782, 0.1111], ["Mo", 0.407, 0.7464, 0.0502], ["S", 0.0735, 0.4128, 0.9913], ["S", 0.0717, 0.4127, 0.1116], ["Mo", 0.4059, 0.2466, 0.0508], ["S", 0.0716, 0.9126, 0.9908], ["S", 0.0729, 0.9119, 0.1104], ["Mo", 0.5728, 0.5784, 0.0503], ["S", 0.2374, 0.2468, 0.9924], ["S", 0.2392, 0.2452, 0.1117], ["Mo", 0.7398, 0.9125, 0.0502], ["S", 0.4051, 0.5779, 0.9906], ["S", 0.4081, 0.5806, 0.1105], ["Mo", 0.5736, 0.0794, 0.0497], ["S", 0.2403, 0.7446, 0.9904], ["S", 0.2411, 0.7468, 0.1097], ["Mo", 0.7398, 0.4127, 0.05], ["S", 0.4062, 0.081, 0.99], ["S", 0.4062, 0.0783, 0.1099], ["Mo", 0.9059, 0.7442, 0.0507], ["S", 0.572, 0.4118, 0.9901], ["S", 0.5736, 0.4127, 0.1106], ["Mo", 0.9059, 0.2454, 0.0508], ["S", 0.5738, 0.9127, 0.9899], ["S", 0.5734, 0.9132, 0.1102], ["O", 0.7546, 0.5199, 0.8789], ["O", 0.1064, 0.8945, 0.7202], ["Mg", 0.1746, 0.6698, 0.5428], ["Mg", 0.9399, 0.621, 0.8484], ["O", 0.0197, 0.8626, 0.3973], ["Mg", 0.4671, 0.7679, 0.5835], ["O", 0.7823, 0.1535, 0.8427], ["Mg", 0.6536, 0.2061, 0.2878], ["Mg", 0.1848, 0.0622, 0.5651], ["O", 0.9883, 0.4208, 0.3639], ["O", 0.7256, 0.3754, 0.7602], ["O", 0.2334, 0.6657, 0.6175], ["Mg", 0.8844, 0.9495, 0.5205], ["Mg", 0.5609, 0.9797, 0.6692], ["Mg", 0.7951, 0.6607, 0.6777], ["Mg", 0.5914, 0.993, 0.3678], ["Mg", 0.4922, 0.8279, 0.2662], ["Mg", 0.7078, 0.3087, 0.6799], ["Mg", 0.3545, 0.5544, 0.5021], ["O", 0.0685, 0.165, 0.6767], ["Mg", 0.607, 0.9607, 0.8546], ["Mg", 0.0516, 0.4566, 0.4461], ["O", 0.8431, 0.7296, 0.5086], ["O", 0.101, 0.31, 0.4348], ["O", 0.2617, 0.7558, 0.8011], ["Mg", 0.9693, 0.7639, 0.5641], ["Mg", 0.2199, 0.1735, 0.8123], ["O", 0.1794, 0.8564, 0.5567], ["O", 0.1067, 0.7483, 0.8885], ["Al", 0.8981, 0.444, 0.3113], ["O", 0.5318, 0.6683, 0.2717], ["O", 0.791, 0.9127, 0.454], ["Mg", 0.9276, 0.3643, 0.5514], ["O", 0.0051, 0.3582, 0.6222], ["Mg", 0.7061, 0.4576, 0.5952], ["Mg", 0.8838, 0.023, 0.2744], ["Mg", 0.1604, 0.9948, 0.4483], ["O", 0.0933, 0.7434, 0.212], ["O", 0.7226, 0.3779, 0.3279], ["O", 0.9012, 0.2489, 0.724], ["O", 0.6091, 0.5741, 0.7149], ["O", 0.5399, 0.6501, 0.4676], ["O", 0.357, 0.3207, 0.2722], ["O", 0.353, 0.8627, 0.7078], ["O", 0.3671, 0.5265, 0.3721], ["Mg", 0.7016, 0.5388, 0.7713], ["Mg", 0.4086, 0.47, 0.7579], ["O", 0.5002, 0.0864, 0.3394], ["O", 0.19, 0.4917, 0.2762], ["Mg", 0.5153, 0.5475, 0.6443], ["Mg", 0.0372, 0.3257, 0.2468], ["O", 0.6234, 0.4513, 0.5263], ["Mg", 0.1949, 0.6658, 0.2505], ["O", 0.5546, 0.5288, 0.8175], ["O", 0.4946, 0.3564, 0.6279], ["Mg", 0.4078, 0.1107, 0.879], ["Mg", 0.6467, 0.6542, 0.5356], ["O", 0.1186, 0.5702, 0.718], ["O", 0.4103, 0.1738, 0.5373], ["O", 0.7024, 0.2728, 0.6035], ["Al", 0.4935, 0.3102, 0.4884], ["O", 0.7724, 0.1277, 0.404], ["O", 0.0344, 0.1568, 0.23], ["Mg", 0.8262, 0.751, 0.4332], ["O", 0.0858, 0.0553, 0.5022], ["Mg", 0.3424, 0.9632, 0.2958], ["Mg", 0.0401, 0.977, 0.6649], ["Mg", 0.1085, 0.2448, 0.5079], ["Mg", 0.8174, 0.0838, 0.7735], ["Mg", 0.9255, 0.4431, 0.7419], ["Mg", 0.0884, 0.2512, 0.7433], ["O", 0.219, 0.3772, 0.7923], ["Mg", 0.8084, 0.9608, 0.3843], ["O", 0.4783, 0.9739, 0.5988], ["Mg", 0.1813, 0.5345, 0.7919], ["Mg", 0.1549, 0.7558, 0.7365], ["Mg", 0.6008, 0.8608, 0.482], ["Mg", 0.3313, 0.8014, 0.4393], ["O", 0.3282, 0.9721, 0.4483], ["Mg", 0.204, 0.5859, 0.3493], ["O", 0.7151, 0.6463, 0.611], ["O", 0.6849, 0.9343, 0.3094], ["O", 0.5597, 0.2861, 0.4332], ["Mg", 0.2826, 0.3348, 0.4136], ["O", 0.5381, 0.7762, 0.6589], ["Mg", 0.486, 0.1736, 0.6098], ["Mg", 0.7155, 0.6816, 0.854], ["Mg", 0.1025, 0.0218, 0.3511], ["O", 0.5124, 0.0309, 0.2439], ["O", 0.9606, 0.9215, 0.5974], ["Mg", 0.9705, 0.2413, 0.3778], ["Mg", 0.0159, 0.6839, 0.3848], ["O", 0.3738, 0.7629, 0.5119], ["O", 0.21, 0.2636, 0.5812], ["Mg", 0.3153, 0.6338, 0.6833], ["Mg", 0.2807, 0.262, 0.6552], ["O", 0.9453, 0.5627, 0.5639], ["O", 0.3675, 0.7403, 0.2043], ["Mg", 0.2795, 0.8759, 0.6212], ["O", 0.5664, 0.2389, 0.8412], ["Al", 0.421, 0.819, 0.7632], ["Mg", 0.0041, 0.7878, 0.2693], ["O", 0.8297, 0.8506, 0.7022], ["O", 0.3465, 0.2214, 0.7493], ["O", 0.978, 0.4828, 0.8162], ["Mg", 0.9586, 0.8926, 0.7647], ["O", 0.6857, 0.7309, 0.3703], ["Mg", 0.3156, 0.0472, 0.7102], ["Mg", 0.4061, 0.3677, 0.5623], ["Al", 0.6881, 0.7635, 0.3036], ["Mg", 0.1945, 0.1486, 0.2508], ["O", 0.7678, 0.0579, 0.6418], ["Mg", 0.6201, 0.7582, 0.7248], ["Mg", 0.0254, 0.5416, 0.64], ["O", 0.6042, 0.93, 0.7749], ["O", 0.1748, 0.9839, 0.2856], ["Mg", 0.7583, 0.8651, 0.6245], ["O", 0.3148, 0.4552, 0.6727], ["Al", 0.7793, 0.1694, 0.4715], ["Mg", 0.3699, 0.4995, 0.2938], ["O", 0.4285, 0.9392, 0.8785], ["O", 0.4099, 0.6582, 0.7537], ["O", 0.8568, 0.5195, 0.6761], ["Mg", 0.7405, 0.3847, 0.402], ["O", 0.8513, 0.8281, 0.2743], ["Mg", 0.2103, 0.4401, 0.6002], ["O", 0.5333, 0.1384, 0.6995], ["O", 0.8424, 0.5785, 0.4225], ["O", 0.3505, 0.2603, 0.8817], ["O", 0.9723, 0.0899, 0.3413], ["O", 0.0073, 0.6304, 0.3067], ["O", 0.1439, 0.4729, 0.5237], ["Mg", 0.552, 0.3987, 0.8672], ["Mg", 0.7713, 0.3373, 0.8343], ["O", 0.1604, 0.6469, 0.4169], ["O", 0.8852, 0.168, 0.5257], ["Al", 0.9327, 0.2021, 0.6588], ["Al", 0.5197, 0.6704, 0.4017], ["Mg", 0.8209, 0.5343, 0.4952], ["O", 0.2572, 0.153, 0.3928], ["O", 0.862, 0.31, 0.2642], ["O", 0.4307, 0.5628, 0.5728], ["O", 0.3188, 0.7781, 0.3079], ["O", 0.67, 0.858, 0.5557], ["Mg", 0.694, 0.0748, 0.5712], ["Mg", 0.5285, 0.2313, 0.7661], ["Al", 0.2597, 0.8598, 0.8513], ["O", 0.2412, 0.003, 0.8348], ["O", 0.6144, 0.0524, 0.4985], ["Mg", 0.413, 0.9924, 0.5182], ["O", 0.503, 0.8236, 0.4078], ["O", 0.3598, 0.3627, 0.485], ["O", 0.2669, 0.0599, 0.6386], ["O", 0.8491, 0.3588, 0.4746], ["O", 0.8647, 0.714, 0.8017], ["O", 0.9981, 0.0794, 0.7878], ["Mg", 0.419, 0.1277, 0.3981], ["O", 0.6962, 0.8459, 0.8747], ["H", 0.1482, 0.8118, 0.1865], ["H", 0.5041, 0.0248, 0.207], ["H", 0.3896, 0.6679, 0.1964], ["H", 0.4324, 0.3149, 0.2887], ["H", 0.0873, 0.805, 0.9117], ["H", 0.2987, 0.2797, 0.9069], ["H", 0.7618, 0.8952, 0.9021], ["H", 0.8676, 0.1741, 0.8606]]}, "definitions": "The barrier for holes is the channel's valence edge less the insulator's, and that for electrons is the insulator's conduction edge less the channel's. By our own rule, the glass's valence edge passes over one filled level for every 20 anions, which in oxides usually puts it 0.2 to 0.7 eV under the highest, and with nitrogen can put it further. Its conduction edge passes over up to as many empty levels that are spread over fewer than ten atoms.", "run_times": ["r²SCAN and HSE06 on the channel in our DFT code, 2 runs (3 to 12 atoms): 8 to 30 s each on 16 vCPUs (AMD EPYC, Intel Xeon).", "melt, quench and vibrations of the glass with PET-MAD, 6 runs (131 atoms): 1,140 to 2,102 s each on 4 vCPUs (AMD EPYC, Intel Xeon).", "r²SCAN relaxation of the glass in our DFT code, 6 runs (131 atoms): 103 to 447 s each on 16 vCPUs (AMD EPYC, Intel Xeon).", "levels of the glass in our DFT code, once with HSE06 and twice with dielectric-dependent PBE0, 6 runs (131 atoms): 285 to 595 s each on 16 vCPUs (AMD EPYC).", "melt and quench of the film with PET-MAD, 16 runs (166 atoms): 1,147 to 3,192 s each on 4 vCPUs (AMD EPYC, Intel Xeon).", "relaxation of the sheet on the film with PET-MAD and D3, 16 runs (202 atoms): 374 to 704 s each on 4 vCPUs (AMD EPYC, Intel Xeon).", "r²SCAN+rVV10 relaxation of the stack in our DFT code, 16 runs (202 atoms): 73 to 170 s each on 16 vCPUs (AMD EPYC, Intel Xeon)."]}